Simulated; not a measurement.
{"formula": "Nb4Ge2C", "space_group": "Pbam", "property": "relaxed structure and formation energy", "method": {"name": "r²SCAN", "program": "dft", "known_error": "On alloys and other crystals with few anions or none in our tests, it missed measured formation enthalpies by 0.05 eV per atom and volumes by 1.5% on average. Its competing phases and elements may have used any of our builds. Put on one zero, their energies agreed within 0.13 meV per atom in nine of ten, but about one magnetic run in fifty ended in another state."}, "notes": ["A learned potential took the relaxation's first steps, and DFT finished it. No distortion of lower symmetry was looked for, except any that an order of spins or orbitals brings, so the crystal may be unstable against one.", "The hull is built from a list of measured and predicted phases of these elements, in the same method. Most of those were relaxed by a learned potential and then loosely by DFT, which in a few left the potential's cell as it was.", "In our tests the cohesive energies of 22 transition metals missed by 0.4 eV per atom on average, and a compound carries its elements' errors in proportion.", "The states at the Fermi level are averaged over about 0.1 eV.", "A label such as Nb1 counts that element's sites, in the structure's order.", "The formation energy is relative to bcc Nb, diamond Ge and graphite.", "Our list of phases has no other structure of this formula, so none was compared."], "structure": {"cell": {"a": 6.916, "b": 9.853, "c": 3.274}, "sites": [["Nb", "4g", 0.1854, 0.0749, 0], ["Nb", "4h", 0.1332, 0.8005, 0.5], ["Ge", "4g", 0.0717, 0.3578, 0], ["C", "2b", 0, 0, 0.5]], "relaxed_in": "r²SCAN", "before_relaxation": {"source": "a calculated one from the Alexandria database", "space_group": "Pbam", "cell": {"a": 6.971, "b": 9.906, "c": 3.281}, "sites": [["Nb", "4g", 0.1853, 0.0745, 0], ["Nb", "4h", 0.1341, 0.8009, 0.5], ["Ge", "4g", 0.0704, 0.3586, 0], ["C", "2b", 0, 0, 0.5]]}}, "values": {"formation_energy_eV_per_atom": -0.517, "energy_above_hull_meV_per_atom": 106, "cohesive_energy_eV_per_atom": 6.39, "band_gap_eV": 0.0, "states_at_fermi_level_per_eV_per_atom": 0.44, "unenhanced_sommerfeld_coefficient_mJ_per_K2_per_mol_of_atoms": 1.05, "density_g_per_cm3": 7.87, "volume_Å3_per_atom": 15.93, "magnetic_order": "none", "dimensions_of_bonding": 3, "is_polar": false, "nearest_neighbours_Å": {"Nb–C": 2.17, "Nb–Ge": 2.67}, "neighbours": {"Nb1": "2 C at 2.21 Å (96° apart), 3 Ge (1 at 2.72, 1 at 2.75 and 1 at 2.90 Å) and 9 Nb at 2.96 to 3.27 Å", "Nb2": "1 C at 2.17 Å, 4 Ge (2 at 2.67 and 2 at 2.68 Å) and 8 Nb at 3.01 to 3.27 Å", "Ge": "7 Nb at 2.67 to 2.90 Å and 1 Ge at 2.97 Å", "C": "6 Nb (2 at 2.17 and 4 at 2.21 Å) [CNb₆ octahedron, angles 84 to 96°]"}, "lowest_mixture_of_other_formulas": [{"formula": "Nb10Ge6C", "space_group": "P-31m", "share_of_atoms": 0.54, "formation_energy_eV_per_atom": -0.607, "structure_is_from": "the Materials Project"}, {"formula": "Nb5Ge3C", "space_group": "P6_3/mcm", "share_of_atoms": 0.286, "formation_energy_eV_per_atom": -0.606, "structure_is_from": "OQMD"}, {"formula": "Nb6C5", "space_group": "C2/m", "share_of_atoms": 0.175, "formation_energy_eV_per_atom": -0.699, "structure_is_from": "the Materials Project"}], "energy_above_that_mixture_meV_per_atom": 106}, "notes_on_the_results": {"notes": ["No lower state came from starting with parallel spins."]}, "run_times": {"relaxation_and_ground_state": ["The learned potential PET-MAD, first guess at the structure, which DFT may not use (14 atoms): 13 s on 4 vCPUs (Intel Xeon).", "r²SCAN single point, 2 runs (14 atoms): 16 s (48 k-points, spin-polarised) and 17 s (162 k-points, light settings) on 4 vCPUs (Intel Xeon).", "r²SCAN single point, 3 runs (14 atoms): from 10 s to 13 s (both of those: 162 k-points, spin-polarised, light settings) on 16 vCPUs (Intel Xeon), summing to 35 s.", "r²SCAN relaxation (14 atoms, 162 k-points, 6 steps): 13 s on 16 vCPUs (Intel Xeon).", "r²SCAN single point with band energies (14 atoms, 192 k-points, bands at 198 k-points): 20 s on 16 vCPUs (Intel Xeon).", "Together these used 21 vCPU-minutes."]}}